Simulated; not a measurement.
{"material": "amorphous Zr₇₇Ge₅Te₁₈ oxide", "nominal_atomic_percent": {"Ge": 1.67, "O": 66.67, "Te": 6.0, "Zr": 25.67}, "how_its_cells_were_made": "The learned potential PET-MAD-S 1.6 cooled 6 melts of about 100 atoms (starting temperature 3300 to 4100 K) at 73 to 240 K/ps, with its pressure corrected to DFT's, to 45% of their starting temperature, and then to 300 K in a few ps. VASP, in r²SCAN+rVV10 without spin, then relaxed each glass's atoms and volume at 0 K. Springs kept the hot anions from pairing. So fast a quench leaves more disorder than a real glass has, and the composition may really crystallise or unmix.", "cell": "Number 5 of 6. One cell's values scatter about the glass's.", "atoms_in_the_cell": {"Ge": 1, "O": 66, "Te": 6, "Zr": 26}, "structure": {"method": "A learned potential's quench, last relaxed in r²SCAN+rVV10 by our DFT code.", "cubic_cell_side_angstrom": 11.081, "positions_angstrom": {"Ge": [[5.2, 2.65, 0.1]], "O": [[5.17, 3.54, 5.34], [3.68, 2.29, 9.82], [0.08, 2.51, 0.62], [10.2, 4.33, 5.35], [9.1, 2.71, 2.62], [9.52, 0.36, 0.64], [1.65, 9.21, 2.58], [7.59, 10.87, 2.41], [4.25, 6.98, 1.99], [5.48, 7.98, 6.9], [7.76, 9.46, 7.96], [6.07, 5.8, 8.72], [1.61, 1.35, 2.21], [6.33, 8.61, 4.15], [7.59, 0.95, 8.07], [5.0, 4.39, 10.97], [10.85, 1.53, 6.85], [7.83, 4.26, 10.34], [10.43, 7.24, 8.16], [1.53, 8.15, 9.87], [5.08, 9.25, 9.36], [2.12, 2.6, 7.36], [1.78, 3.4, 4.87], [4.36, 5.73, 6.77], [0.8, 4.49, 2.81], [2.6, 6.15, 4.63], [10.72, 6.83, 5.19], [1.26, 10.81, 0.11], [7.95, 9.97, 10.37], [3.99, 1.7, 1.15], [9.35, 4.17, 7.85], [3.27, 1.59, 4.12], [5.61, 10.91, 0.16], [9.71, 2.04, 9.25], [6.33, 8.59, 1.05], [0.77, 5.11, 7.12], [8.21, 6.99, 9.79], [7.86, 6.55, 6.34], [8.27, 1.55, 5.74], [6.31, 1.93, 9.96], [5.47, 6.11, 4.52], [4.15, 4.31, 2.62], [2.73, 7.48, 7.38], [1.08, 1.74, 9.46], [1.55, 6.39, 0.74], [4.61, 1.44, 7.39], [8.25, 7.77, 2.33], [10.27, 10.32, 8.53], [0.49, 4.67, 9.72], [10.84, 1.59, 4.22], [1.69, 10.71, 4.92], [6.27, 2.65, 1.57], [7.14, 5.49, 2.44], [9.64, 5.56, 1.03], [7.55, 4.2, 4.76], [3.06, 5.73, 9.43], [6.18, 10.77, 6.04], [6.22, 1.78, 3.93], [10.15, 8.83, 11.04], [6.71, 3.39, 7.34], [9.0, 9.74, 5.66], [4.59, 7.22, 10.62], [2.33, 3.78, 0.8], [10.23, 10.16, 2.67], [10.83, 7.52, 2.51], [4.51, 10.36, 2.69]], "Te": [[3.84, 3.01, 8.04], [0.1, 8.92, 3.78], [4.7, 9.12, 0.23], [6.88, 5.84, 10.48], [9.08, 6.11, 2.71], [3.95, 7.15, 5.5]], "Zr": [[1.38, 6.48, 8.61], [6.05, 7.29, 2.77], [10.45, 1.35, 2.17], [3.52, 5.67, 0.61], [4.45, 7.18, 8.53], [7.94, 2.92, 8.87], [10.7, 0.42, 10.09], [2.57, 3.18, 2.97], [8.5, 9.64, 1.25], [5.97, 3.83, 3.42], [9.19, 8.57, 9.14], [0.37, 4.61, 0.69], [1.35, 1.53, 5.56], [9.15, 2.88, 4.59], [5.89, 0.68, 2.26], [6.32, 5.13, 6.33], [6.51, 10.84, 9.32], [9.72, 5.94, 6.74], [0.93, 8.48, 0.57], [6.19, 1.71, 6.0], [0.12, 3.24, 8.25], [0.87, 5.25, 4.75], [9.17, 0.11, 6.95], [7.01, 9.01, 5.96], [2.11, 1.74, 0.11], [2.72, 10.97, 3.21]]}}, "density": {"method": "The volume that VASP's r²SCAN+rVV10 gave after the learned potential's quench.", "known_error": "It was 4% from the measured density (root mean square) in 45 oxide glasses and dense films.", "g_per_cm3": 5.21}, "thermal_conductivity": {"method": "Calculated by the harmonic theory of Allen and Feldman, in r²SCAN+rVV10 without spin, by our plane-wave PAW DFT code. That relaxed the cell's atoms again at its volume, to 0.003 eV/Å, and found its force constants by perturbation theory, at 500 eV and Γ. They were interpolated to 4×4×4 wavevectors, with the long-ranged forces of the Born charges. A mode's diffusivity sums its couplings to the others by the heat flux, and we gave that sum's delta function a Gaussian's standard deviation of 1.1 meV, which is four spacings of the lower half of the modes. The modes have Bose–Einstein statistics, and the structure is frozen at every temperature. Anharmonicity, the long free paths of sound waves, any electrons' heat and a film's interfaces are left out.", "known_error": "It usually reads low, and it failed its check on films. For about 55 bulk oxide glasses at room temperature, it gave a median 0.8 of the measured value, and 0.65 to 1.1 for eight in ten. About a quarter of those were measured as diffusivities, which we multiplied by our own heat capacities. For 19 oxide and nitride films the median was 0.8 too, but that range was 0.5 to 1.6, and it predicted the changes between one laboratory's films no better than assuming none. In–Zn and In–Ga–Zn oxides read 0.45 to 0.75, and no oxide of Hf or Zr could be checked. Other temperatures are nearly unchecked, and the cold values can be much lower still, as Si₃N₄'s was at 100 K.", "at_300_k_w_per_m_k": 0.808, "along_x_y_and_z_at_300_k_w_per_m_k": [0.814, 0.782, 0.827], "by_temperature_w_per_m_k": {"100 K": 0.409, "150 K": 0.563, "200 K": 0.673, "250 K": 0.752, "300 K": 0.808, "400 K": 0.877, "500 K": 0.916, "600 K": 0.939}}, "dielectric_response": {"method": "Perturbation theory in r²SCAN+rVV10 by our DFT code, on a shifted 2×2×2 mesh, with the ions' part from the harmonic modes at Γ. One soft mode can dominate that part in a cell.", "known_error": "These weren't themselves checked against measurements. In 356 oxide cells both constants were a median 2% above those of a method in VASP, whose static constant erred by about 25% against measured oxides. That one was 1.6 to 1.8 times too high for five of nine films with much La or Zr, and only 0.4 to 0.6 of the four highest measured constants, those of Nb₂O₅, SrTa₂O₆, LaLuO₃ and a bismuth borate.", "electronic_dielectric_constant": 4.44, "static_dielectric_constant": 24.6, "mean_born_charges_e": {"Ge": 4.06, "O": -2.47, "Te": 4.31, "Zr": 5.12}}, "notes_on_the_results": {"remarks": ["1 of the 6 melts showed Bragg peaks at first, and ended amorphous only when cooled again, faster."]}, "run_times": ["r²SCAN+rVV10 relaxation, perturbation theory with a field and Allen–Feldman sums in our DFT code (99 atoms): 524 s on 16 vCPUs (AMD EPYC)."]}